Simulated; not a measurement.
{"formula": "Ca2Sb2O7", "space_group": "Fd-3m", "property": "Mössbauer parameters", "of": {"nucleus": "121Sb"}, "method": {"name": "r²SCAN", "program": "dft", "known_error": "In our tests its isomer shifts missed 16 measured ones by 0.5 mm/s on average, and its quadrupole couplings missed 83 measured ones of various elements, three of them Sb's, by 10% in the median."}, "notes": ["The parameters are for atoms at rest. Velocities are for the γ ray of 37.13 keV. The coupling is eQVzz, for the ground level's tabulated quadrupole moment Q of −543 mb (Stone, IAEA, INDC(NDS)-0833, 2021).", "The isomer shift is against InSb, from the density at the nucleus by a straight line that is fitted to the measured shifts of 16 sites. In our tests that line put InSb itself at +0.47 mm/s, and not at zero. How well it ranks similar crystals hasn't been tested.", "Spin–orbit coupling is left out, which can move the gradients at and beside Sb. In our tests it moved some heavy elements' by next to nothing, and Bi's in Bi₂Se₃ by over half."], "caution": "The crystal's structure or ground state is in some doubt; see the notes after the results.", "values": {"sites": {"Sb": {"isomer_shift_mm_per_s": 8.68, "quadrupole_coupling_mm_per_s": 0.43, "Vzz_1e21_V_per_m2": -0.99, "asymmetry": 0, "Vzz_axis": "along ⟨111⟩"}}}, "structure": {"origin_choice": 2, "cell": {"a": 10.344}, "sites": [["Ca", "16c", 0, 0, 0], ["Sb", "16d", 0.5, 0.5, 0.5], ["O", "8a", 0.125, 0.125, 0.125], ["O", "48f", 0.4271, 0.125, 0.125]], "relaxed_in": "r²SCAN", "starting_structure": "a calculated one from the Materials Project"}, "ground_state": {"method": "r²SCAN", "program": "dft", "energy_above_hull_meV_per_atom": 27, "magnetic_order": "none"}, "notes_on_the_results": {"notes": ["By Löwdin's projections, Sb's valence shell holds 0.96 s and 1.75 p electrons, of which the p orbital along the axis of Vzz holds 0.60 electrons, and the two across it 0.58 each on average. These counts move charge from anions to cations, so they compare only between sites with like neighbours, and to about 0.03 electron. In our tests an imbalance of under 0.2 electron followed the gradient poorly. In a few test crystals an s electron was worth about −19 mm/s of shift, and a p electron +1.", "The remaining notes are on the crystal's structure and ground state.", "The crystal lies 27 meV per atom above another structure of this formula, one from the Materials Project in space group Imma.", "At its size, the gap in r²SCAN is typically 20 to 40% too narrow, by our tests, and can be under half the real one."]}, "run_times": {"this_property": ["r²SCAN single point with electric field gradients (22 atoms, 5×5×5 k-mesh): 7 s on 4 vCPUs (AMD EPYC).", "r²SCAN single point (22 atoms, 5×5×5 k-mesh): 11 s on 4 vCPUs (AMD EPYC).", "Together these used 72 vCPU-seconds."]}}